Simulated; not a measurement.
{"formula": "Na5Cr3F14", "space_group": "P2_1/c", "property": "effective masses", "method": {"name": "r²SCAN+U without spin–orbit coupling or phonons, as the bare bands' conductivity masses, averaged over each edge's carriers at 300 K", "program": "The DFT code and BoltzTraP2 26.3.1"}, "notes": ["A carrier's mass is the harmonic mean over directions.", "The distance to the next band is the least at one k-point, among the states within 0.1 eV of the edge.", "The moments are held in their order, which a real crystal may have lost at 300 K. Another order, even of nearly the same energy, can halve or double a heavy mass.", "Values are capped at 50 mₑ. A heavier mass is only rough, and the interpolation's noise can make it far too light.", "These masses can depend strongly on the U, and with the same U two codes differed by a quarter in one of our tests. Real carriers in such a crystal may hop as small polarons, which are left out.", "Coordinates of k are in the reciprocal axes of the conventional cell.", "The remaining notes are on the crystal's structure and ground state.", "In our tests on five chlorides and bromides, the gap in r²SCAN with a U was up to 1.5 eV too narrow. We have tested no fluoride, whose gap may be several eV too narrow.", "r²SCAN+U can choose the wrong magnetic order, or give one to a crystal that really has none."], "caution": "Some of these results are doubtful; see the notes after them.", "values": {"electron_mass_mₑ": 2.8, "electron_masses_by_direction_mₑ": {"along a": 1.7, "along b": 2.0, "normal to the ab plane": "over 50"}, "electron_density_of_states_mass_mₑ": 3.8, "effective_density_of_conduction_states_at_300_K_per_cm3": 1.9e+20, "conduction_bottom_at": "Γ", "distance_to_the_next_conduction_band_of_its_spin_eV": 0.07, "hole_mass_mₑ": "over 50", "hole_masses_by_direction_mₑ": {"along a": "over 50", "along b": "over 50", "normal to the ab plane": "over 50"}, "hole_density_of_states_mass_mₑ": 22, "effective_density_of_valence_states_at_300_K_per_cm3": 2.5e+21, "valence_top_at": "zone-boundary point k = (0, 0, 0.5)", "distance_to_the_next_valence_band_of_its_spin_eV": 0.02}, "structure": {"cell": {"a": 7.242, "b": 7.169, "c": 12.626, "beta": 124.38}, "sites": [["Na", "2a", 0, 0, 0], ["Na", "4e", 0.0101, 0.2314, 0.7361], ["Na", "4e", 0.4903, 0.6907, 0.2498], ["Cr", "2b", 0.5, 0, 0], ["Cr", "2c", 0, 0, 0.5], ["Cr", "2d", 0.5, 0, 0.5], ["F", "4e", 0.1052, 0.6601, 0.1431], ["F", "4e", 0.1491, 0.2097, 0.6086], ["F", "4e", 0.1819, 0.5038, 0.3842], ["F", "4e", 0.255, 0.5847, 0.0035], ["F", "4e", 0.3028, 0.0522, 0.3234], ["F", "4e", 0.4554, 0.5674, 0.63], ["F", "4e", 0.4811, 0.2478, 0.5495]], "relaxed_in": "r²SCAN+U (U = 1 eV on Cr)", "starting_structure": "a measured one from the Crystallography Open Database"}, "ground_state": {"method": "r²SCAN+U", "program": "dft", "energy_above_hull_meV_per_atom": 6, "magnetic_order": "antiferromagnetic", "kind_of_order_is_decided_in_this_method": false}, "notes_on_the_results": {"notes": ["The conduction band comes within 0.02 eV of its bottom at the zone-boundary point k = (0, 0, 0.5) too.", "Electrons, whose edge lies at Γ: 1.72 mₑ along a, 2.05 along b and 64000 normal to the ab plane, with a harmonic mean of 2.80. Their band comes within 0.02 eV of that edge at the zone-boundary point k = (0, 0, 0.5), where the gap counts as direct. Their density-of-states mass, with all bands and valleys, is 3.79 mₑ. At the edge's own wavevector, the next band of its spin lies 0.08 eV higher. Among the states within 0.1 eV of the edge, that vertical distance falls to about 0.07 eV.", "Holes, whose edge lies at the zone-boundary point k = (0, 0, 0.5): 83 mₑ along a, 200 along b and 870 normal to the ab plane, with a harmonic mean of 160. Their density-of-states mass, with all bands and valleys, is 21.6 mₑ. At the edge's own wavevector, the next band of its spin lies 0.09 eV lower. Among the states within 0.1 eV of the edge, that vertical distance falls to about 0.02 eV.", "The remaining notes are on the crystal's structure and ground state.", "The magnetic order is undecided, since the lowest states are too close to rank with confidence.", "The gap depends on the order: in r²SCAN+U and on the same k-points, another state, with a net moment of 3.0 μB per formula unit, has a gap that is 0.06 eV narrower."], "on_the_method": {"known_error": "We have no test on magnets or on bands as narrow as its holes', whose masses depend strongly on the functional and the U, and whose real carriers often hop as small polarons."}}, "run_times": {"this_property": ["r²SCAN+U single point with band energies, 8 runs (44 atoms, 72 k-points, spin-polarised): from 48 s (bands at 1 k-point) to 2.6 min (bands at 160 k-points) on 16 vCPUs (AMD EPYC), summing to 17 min.", "BoltzTraP2, band interpolation and Boltzmann transport (44 atoms, 22 bands, 571 irreducible k-points): 8 s on 4 vCPUs (AMD EPYC).", "Together these used 4.6 vCPU-hours."]}}